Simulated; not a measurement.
{"formula": "Cu2ZnGeSe4", "space_group": "I-42m", "property": "the gap, split-off energies, and Rashba and valley splittings of an insulator", "method": {"name": "a study of the band edges with spin–orbit coupling, starting from the crystal as relaxed in r²SCAN", "program": "dft", "settings": {"functional": "r2SCAN"}, "run_in": "r²SCAN with spin–orbit coupling", "as_run": ["The DFT code calculated the crystal again in r²SCAN with spin–orbit coupling, self-consistently and with no atom moved."], "in_general": "The DFT code finds the band edges self-consistently with spin–orbit coupling, on the ground state's structure. A Rashba or other linear coefficient is half the slope at which the spins' branches part, from where time reversal joins them. In r²SCAN, split-off energies lie typically 5% under the measurements in Carrier and Wei (arXiv:cond-mat/0403409). One giant Rashba splitting matches Sakano's photoemission (arXiv:1205.3005). The gaps are too narrow. The DFT code gives the levels and spins. Our own scripts take their differences and slopes, and take the crystal field out of a split-off energy by Hopfield's model."}, "notes": ["The DFT code calculated the crystal again in r²SCAN with spin–orbit coupling, self-consistently and with no atom moved."], "structure": {"cell": {"a": 5.58, "c": 11.187}, "sites": [["Cu", "4d", 0, 0.5, 0.25], ["Zn", "2a", 0, 0, 0], ["Ge", "2b", 0, 0, 0.5], ["Se", "8i", 0.2451, 0.2451, 0.3709]], "relaxed_in": "r²SCAN", "starting_structure": "a calculated one from the Materials Project"}, "values": {"band_gap_with_spin–orbit_coupling_in_r²SCAN_in_eV": 0, "split-off_energy_of_the_valence_edge_in_r²SCAN_in_eV": null, "spin_splitting_at_the_valence_edge_in_r²SCAN_in_meV": null, "linear_coefficient_of_the_valence_edge's_spin_splitting_in_r²SCAN_in_eV_Å": null, "share_of_Rashba's_pattern_in_the_valence_edge's_spins_in_r²SCAN_in_%": null, "share_of_the_valence_edge's_spins_on_one_axis_in_r²SCAN_in_%": null, "overall_share_of_the_valence_edge's_spins_on_one_axis_in_r²SCAN_in_%": null, "split-off_energy_of_the_conduction_edge_in_r²SCAN_in_eV": null, "spin_splitting_at_the_conduction_edge_in_r²SCAN_in_meV": null, "linear_coefficient_of_the_conduction_edge's_spin_splitting_in_r²SCAN_in_eV_Å": null, "share_of_Rashba's_pattern_in_the_conduction_edge's_spins_in_r²SCAN_in_%": null, "share_of_the_conduction_edge's_spins_on_one_axis_in_r²SCAN_in_%": null, "overall_share_of_the_conduction_edge's_spins_on_one_axis_in_r²SCAN_in_%": null, "valley_splitting_of_the_valence_edge_in_r²SCAN_in_meV": null}, "notes_on_the_results": {"notes": ["Band gap with the coupling: none, or under 0.05 eV, against 0.09 eV without it. So the crystal has no band edges to tell of in this functional."]}, "run_times": {"this_calculation": ["r²SCAN+SOC single point with band energies (8 atoms, 147 k-points, with a search for the band edges over many further k-points): 77 s on 16 vCPUs (AMD EPYC)."]}}